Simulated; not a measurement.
{"property": "hyperfine couplings of a paramagnetic defect, as ESR and ENDOR would see them", "host": "zircon, ZrSiO₄", "formula": "ZrSiO4", "defect": "La on a site of Zr", "symbol": "La_Zr", "charge": 0, "spin_S": "1/2", "method": "Every coupling is calculated by DFT, and not measured, in the plane-wave PAW program VASP 6.6.1 (a patched build), with the tensors as in Szász, Hornos, Marsman and Gali (Phys. Rev. B 88, 075202). Each is under its method's name: the screened hybrid HSE06; DD-PBE0, an unscreened hybrid with a share of 1/ε∞ = 0.257 of exact exchange (with ε∞ from r²SCAN in our DFT code); the meta-GGA r²SCAN; or the GGA PBEsol. With less exact exchange a trapped carrier tends to spread further. The cell has 180 sites, on r²SCAN's lattice from our DFT code, with the Γ point alone, a cutoff of 400 eV and the PAW files La_GW, O, Si_GW and Zr_sv_GW. The starting structure and the spin came from an earlier search over sites, shapes and spins, in r²SCAN and HSE06 in our DFT code. HSE06 relaxed it at that spin, aiming at forces under 0.05 eV/Å. Each method was then made self-consistent at that one structure and spin, from HSE06's orbitals. The contact term includes VASP's perturbative term for the core's polarisation at O, which VASP finds with a GGA's potential in every method. It leaves out the frozen core's polarisation at La, Si and Zr. No quadrupole coupling is given for La, as the field gradient there depends too much on the PAW file or on spin–orbit coupling. The calculation is scalar-relativistic, with no spin–orbit coupling, and so has no g shift and no orbital term. It has no vibrations either. Nuclear spins, moments and abundances are from EasySpin's table, after Stone (IAEA INDC(NDS)-0658 and 0650).", "lab_check": "For nuclei other than transition-metal guests' own, the method passed its check against 73 measured couplings of 45 centres: HSE06's median error in a coupling's size was 7%, with 65 within 30%. DD-PBE0's was 7%, r²SCAN's 10% and PBEsol's 19%. HSE06's median error in 16 measured quadrupole couplings' sizes was 8%, and 58 of 71 centres had the point group of their source's model. Signs weren't checked, and many of the measured values were read from abstracts or from others' tables. Another 8 measured centres have no finished calculation.", "known_error": "In tests in HSE06 on a few centres, the largest coupling of the atom with the most spin changed by up to 7% in a cell twice as large (5 centres, in SiC, AlN, Si₃N₄ and HfO₂), by up to 3% with a higher cutoff and finer grids (9 centres), and by under 1% when relaxed further (10). In the first two of those tests, weaker couplings changed by up to 11% and 6%. All of those were at the Γ point. For five more centres in smaller cells of InGaZnO₄, In₂O₃ and ZnO, three of them at a mean-value point, the higher cutoff and finer grids changed none by over 4%. In narrower gaps the spin reaches further, and the errors are larger: for Se⁺ in Si, in PBEsol, 512 sites on a mesh changed the nearest Si's coupling by about 20%, and a weaker one by over a factor of two. Each PAW file was tested on a few small radicals or free ions, against all-electron X2C in PySCF in the same functional, with the coupling's operator by our own code. Each isotope below has VASP's error in a for the worst test with s-like spin, and for the worst with pure p or d spin, whose a comes from polarisation alone, where there was such a test. Those errors are percentages of the all-electron HSE06 value, and a positive one lies on the side away from zero. With p or d spin, much of r²SCAN's and PBEsol's difference from HSE06 in a is this error in the core's treatment, so b and the atoms' spins compare the functionals more fairly. The field gradients weren't tested in that way. Quadrupole couplings of B, Zn, Ga, Ge and In may be somewhat off. Searching 61 defects again, with three times the random moves, found a lower state at 7 of their 183 stable charges (4%).", "definitions": "Couplings are for H = S·A·I, with the state's whole spin S, and include the sign of the isotope's magnetic moment. The isotropic part a is the contact term. The axial part b is half of the dipolar principal value of largest size, so an axial tensor has a + 2b along its axis and a − b across it. At g = 2, 28.0 MHz splits a line by 1 mT. Vzz is the electric field gradient's principal value of largest size, and η is |Vxx − Vyy|/|Vzz|. In the methods other than HSE06, b and Vzz are from the principal values whose axes lie nearest to HSE06's. An atom's spin is the net spin, in electrons, of all the space that is nearer to it than to any other atom, so a vacancy's is shared among its neighbours. The parts by angular momentum are those within its PAW sphere, which misses much of a diffuse orbital and can take in some of a neighbour's. Places are in Å from the defect's middle. They and the axes are in the Cartesian frame of the primitive cell below. A small v is a vacancy.", "notes": ["The atom with the most spin lies 4.9 Å from the defect, so the defect's images in the next cells may have helped to set its place.", "A small a of Zr is rough, and wasn't used in finding the point group. The couplings were calculated with VASP's fine grid doubled. "], "structure_in_HSE06": {"in_words": "One La lies on an 8-fold site of Zr, with 8 O at 2.32 to 2.48 Å.", "atoms_as_element_x_y_z_spin": ["La 0.00 0.00 0.00 0.00", "O -2.28 0.05 -0.39 0.00", "O 2.28 0.04 -0.39 0.00", "O 0.01 2.30 0.37 0.00", "O 1.29 0.02 2.08 0.00", "O -1.29 0.01 2.08 0.00", "O 0.03 -2.44 0.31 0.08", "O 0.00 -1.23 -2.13 0.00", "O 0.01 1.34 -2.09 0.00", "O -0.24 -4.80 0.78 0.56", "O -1.17 -6.53 1.91 0.34"]}, "spin_on_all_atoms_by_element": {"HSE06": {"La": 0.0, "O": 1.03, "Si": -0.01, "Zr": -0.02}, "DD-PBE0": {"La": 0.0, "O": 1.03, "Si": -0.01, "Zr": -0.02}, "r²SCAN": {"La": 0.01, "O": 1.03, "Si": -0.01, "Zr": -0.02}, "PBEsol": {"La": 0.01, "O": 1.02, "Si": -0.01, "Zr": -0.02}}, "isotopes": {"¹³⁹La": {"I": "7/2", "γ/2π_MHz/T": 6.061, "Q_barn": 0.2, "natural_abundance_percent": 99.91, "tests_on_radicals": {"with pure d spin": "none", "with s-like spin": {"all_electron_a_in_HSE06_MHz": 2920, "VASP's_error_percent": {"HSE06": -8, "r²SCAN": -11, "PBEsol": -17}}, "VASP's_error_in_b_in_HSE06_percent": -2}}, "¹⁷O": {"I": "5/2", "γ/2π_MHz/T": -5.774, "Q_barn": -0.0256, "natural_abundance_percent": 0.038, "tests_on_radicals": {"with s-like spin": {"all_electron_a_in_HSE06_MHz": -275, "VASP's_error_percent": {"HSE06": 3, "r²SCAN": 15, "PBEsol": 6}}, "with pure p spin": {"all_electron_a_in_HSE06_MHz": -58.8, "VASP's_error_percent": {"HSE06": 5, "r²SCAN": 69, "PBEsol": 19}}, "VASP's_error_in_b_in_HSE06_percent": 2}}, "²⁹Si": {"I": "1/2", "γ/2π_MHz/T": -8.465, "natural_abundance_percent": 4.6832, "tests_on_radicals": {"with s-like spin": {"all_electron_a_in_HSE06_MHz": -416, "VASP's_error_percent": {"HSE06": 1, "r²SCAN": -5, "PBEsol": 2}}, "with pure p spin": {"all_electron_a_in_HSE06_MHz": -145, "VASP's_error_percent": {"HSE06": 3, "r²SCAN": -15, "PBEsol": 8}}, "VASP's_error_in_b_in_HSE06_percent": -1}}, "⁹¹Zr": {"I": "5/2", "γ/2π_MHz/T": -3.975, "Q_barn": -0.176, "natural_abundance_percent": 11.22, "tests_on_radicals": {"with pure d spin": {"all_electron_a_in_HSE06_MHz": 241, "VASP's_error_percent": {"HSE06": 16, "r²SCAN": 58}}, "with s-like spin": {"all_electron_a_in_HSE06_MHz": -255, "VASP's_error_percent": {"HSE06": -12, "r²SCAN": -9, "PBEsol": -10}}, "VASP's_error_in_b_in_HSE06_percent": 0}}}, "about_the_shells": "No symmetry was imposed on the runs. The approximate point group has those of the crystal's operations that keep the nearby atoms within 0.07 Å (0.2 Å in a flexible network, if its bonds match), and the main spins and their couplings within 15%, in HSE06 or on a mesh if one was run. Spins and tensors are averaged over it, since the supercell and its k-point often have less symmetry than the defect. Where they split like nuclei by more than that, the group found is too low. A shell is the nuclei of one element that lie about as far from the defect's middle and whose principal values match within about 5% of the largest, by symmetry or by chance. Its values are their mean, and its place, neighbours and axis are those of one of them. Only the defect's own atoms, those with the most spin and the most strongly coupled are given, and none that lies nearly as close to the defect's image in the next cell. The values are for one frozen structure, whose spin can be gathered on fewer atoms than ESR finds. A real centre that hops or tunnels between like distortions shows their average, and one on another of the host's sites may differ.", "approximate_point_group": "C1", "shells": [{"nucleus": "¹³⁹La", "count": 1, "role": "the defect's own", "place_Å": "0.00 0.00 0.00", "from_the_nearest_atom_with_the_most_spin_Å": 4.87, "neighbours": "8 O at 2.32 to 2.48 Å", "spin_on_each_atom": {"HSE06": 0.004, "DD-PBE0": 0.004, "r²SCAN": 0.005, "PBEsol": 0.007}, "spin_in_its_sphere_in_HSE06": {"p": 0.003}, "isotropic_a_MHz": {"HSE06": 11.7, "DD-PBE0": 11.9, "r²SCAN": 16.5, "PBEsol": 5.14}, "axial_b_MHz": {"HSE06": 7.4, "DD-PBE0": 7.1, "r²SCAN": 11.7, "PBEsol": 14.6}, "principal_values_in_HSE06_MHz": [26.5, 4.29, 4.22], "axis_of_b_in_HSE06": "0.02 0.99 -0.15"}, {"nucleus": "¹⁷O", "count": 1, "role": "the one with the most spin in HSE06", "place_Å": "-0.24 -4.80 0.78", "neighbours": "1 Si at 1.65 Å and 1 Zr at 2.11 Å", "spin_on_each_atom": {"HSE06": 0.555, "DD-PBE0": 0.561, "r²SCAN": 0.489, "PBEsol": 0.421}, "spin_in_its_sphere_in_HSE06": {"s": 0.011, "p": 0.475}, "isotropic_a_MHz": {"HSE06": -56.8, "DD-PBE0": -56.8, "r²SCAN": -77.9, "PBEsol": -31.5}, "core's_part_of_a_in_HSE06_MHz": 76.7, "axial_b_MHz": {"HSE06": -90.7, "DD-PBE0": -91.7, "r²SCAN": -80.3, "PBEsol": -66.8}, "principal_values_in_HSE06_MHz": [-238, 34.4, 33.4], "axis_of_b_in_HSE06": "-0.41 -0.58 0.70", "quadrupole_coupling_eQVzz/h_MHz": {"HSE06": -9.19, "DD-PBE0": -9.33, "r²SCAN": -7.66, "PBEsol": -6.08}, "η_in_HSE06": 0.79}, {"nucleus": "¹⁷O", "count": 1, "place_Å": "-1.17 -6.53 1.91", "from_the_nearest_atom_with_the_most_spin_Å": 2.27, "neighbours": "1 Si at 1.66 Å and 2 Zr at 2.21 to 2.30 Å", "spin_on_each_atom": {"HSE06": 0.338, "DD-PBE0": 0.338, "r²SCAN": 0.326, "PBEsol": 0.304}, "spin_in_its_sphere_in_HSE06": {"s": 0.009, "p": 0.293}, "isotropic_a_MHz": {"HSE06": -52.8, "DD-PBE0": -52.9, "r²SCAN": -62.8, "PBEsol": -32.6}, "core's_part_of_a_in_HSE06_MHz": 47.8, "axial_b_MHz": {"HSE06": -56.5, "DD-PBE0": -56.4, "r²SCAN": -53.8, "PBEsol": -48.2}, "principal_values_in_HSE06_MHz": [-166, 4.39, 2.91], "axis_of_b_in_HSE06": "0.31 0.86 -0.41", "quadrupole_coupling_eQVzz/h_MHz": {"HSE06": 4.12, "DD-PBE0": 4.12, "r²SCAN": 3.79, "PBEsol": 3.38}, "η_in_HSE06": 0.9}, {"nucleus": "¹⁷O", "count": 1, "place_Å": "0.03 -2.44 0.31", "from_the_nearest_atom_with_the_most_spin_Å": 2.43, "neighbours": "1 Si at 1.59 Å, 1 Zr at 2.13 Å and 1 La at 2.46 Å", "spin_on_each_atom": {"HSE06": 0.085, "DD-PBE0": 0.083, "r²SCAN": 0.102, "PBEsol": 0.105}, "spin_in_its_sphere_in_HSE06": {"s": 0.001, "p": 0.077}, "isotropic_a_MHz": {"HSE06": -5.04, "DD-PBE0": -4.97, "r²SCAN": -10.3, "PBEsol": -2.75}, "core's_part_of_a_in_HSE06_MHz": 12.9, "axial_b_MHz": {"HSE06": -15.4, "DD-PBE0": -15.2, "r²SCAN": -18.0, "PBEsol": -17.4}, "principal_values_in_HSE06_MHz": [-35.8, 10.5, 10.3], "axis_of_b_in_HSE06": "-0.06 0.99 0.12", "quadrupole_coupling_eQVzz/h_MHz": {"HSE06": 3.5, "DD-PBE0": 3.48, "r²SCAN": 3.43, "PBEsol": 3.39}, "η_in_HSE06": 0.58}, {"nucleus": "²⁹Si", "count": 1, "place_Å": "-0.04 -3.38 1.59", "from_the_nearest_atom_with_the_most_spin_Å": 1.65, "neighbours": "4 O at 1.59 to 1.65 Å", "spin_on_each_atom": {"HSE06": -0.008, "DD-PBE0": -0.008, "r²SCAN": -0.009, "PBEsol": -0.005}, "spin_in_its_sphere_in_HSE06": {"s": -0.003, "p": -0.007}, "isotropic_a_MHz": {"HSE06": 24.9, "DD-PBE0": 25.0, "r²SCAN": 24.0, "PBEsol": 18.9}, "axial_b_MHz": {"HSE06": -0.93, "DD-PBE0": -0.94, "r²SCAN": -0.69, "PBEsol": -0.69}, "principal_values_in_HSE06_MHz": [26.2, 25.4, 23.0], "axis_of_b_in_HSE06": "0.10 0.92 0.39"}, {"nucleus": "²⁹Si", "count": 1, "place_Å": "0.08 -6.58 3.00", "from_the_nearest_atom_with_the_most_spin_Å": 2.86, "neighbours": "4 O at 1.61 to 1.66 Å", "spin_on_each_atom": {"HSE06": -0.004, "DD-PBE0": -0.004, "r²SCAN": -0.004, "PBEsol": -0.002}, "spin_in_its_sphere_in_HSE06": {"s": -0.002, "p": -0.003}, "isotropic_a_MHz": {"HSE06": 12.8, "DD-PBE0": 12.8, "r²SCAN": 13.5, "PBEsol": 11.0}, "axial_b_MHz": {"HSE06": -0.55, "DD-PBE0": -0.55, "r²SCAN": -0.5, "PBEsol": -0.46}, "principal_values_in_HSE06_MHz": [13.6, 13.2, 11.7], "axis_of_b_in_HSE06": "0.43 -0.27 0.86"}, {"nucleus": "⁹¹Zr", "count": 1, "place_Å": "0.03 -6.73 -0.04", "from_the_nearest_atom_with_the_most_spin_Å": 2.11, "neighbours": "8 O at 2.05 to 2.31 Å", "spin_on_each_atom": {"HSE06": -0.014, "DD-PBE0": -0.014, "r²SCAN": -0.012, "PBEsol": -0.009}, "spin_in_its_sphere_in_HSE06": {"s": -0.002, "p": -0.001, "d": -0.01}, "isotropic_a_MHz": {"HSE06": 11.3, "DD-PBE0": 10.8, "r²SCAN": 9.02, "PBEsol": 7.8}, "axial_b_MHz": {"HSE06": 0.46, "DD-PBE0": 0.47, "r²SCAN": 0.42, "PBEsol": 0.33}, "principal_values_in_HSE06_MHz": [12.3, 11.2, 10.5], "axis_of_b_in_HSE06": "-0.43 0.37 0.82", "quadrupole_coupling_eQVzz/h_MHz": {"HSE06": -25.5, "DD-PBE0": -25.5, "r²SCAN": -26.5, "PBEsol": -26.8}, "η_in_HSE06": 0.71}, {"nucleus": "¹⁷O", "count": 1, "place_Å": "0.01 -5.36 -1.87", "from_the_nearest_atom_with_the_most_spin_Å": 2.72, "neighbours": "1 Si at 1.64 Å and 2 Zr at 2.14 to 2.28 Å", "spin_on_each_atom": {"HSE06": 0.011, "DD-PBE0": 0.011, "r²SCAN": 0.013, "PBEsol": 0.014}, "spin_in_its_sphere_in_HSE06": {"s": 0.001, "p": 0.01}, "isotropic_a_MHz": {"HSE06": -5.08, "DD-PBE0": -5.11, "r²SCAN": -5.51, "PBEsol": -4.19}, "core's_part_of_a_in_HSE06_MHz": 1.57, "axial_b_MHz": {"HSE06": -2.18, "DD-PBE0": -2.16, "r²SCAN": -2.5, "PBEsol": -2.51}, "principal_values_in_HSE06_MHz": [-9.44, -2.93, -2.87], "axis_of_b_in_HSE06": "0.03 -0.04 1.00", "quadrupole_coupling_eQVzz/h_MHz": {"HSE06": 3.2, "DD-PBE0": 3.19, "r²SCAN": 2.97, "PBEsol": 2.91}, "η_in_HSE06": 0.82}], "agreement_between_methods": {"about": "Each is against HSE06. The overlap is 1 − Σ|s − s′|/Σ(|s| + |s′|) over all atoms, and is 1 where their spins are the same. The counts and the mean are over the shells above that have a principal value of 5 MHz or more in HSE06, and the mean is of the changes' sizes, in the principal value whose axis lies nearest to that of HSE06's largest. DD-PBE0 has nearly HSE06's share of exact exchange in this host, so their agreement is little test.", "DD-PBE0": {"overlap_of_the_atoms'_spins": 0.99, "shells_with_the_same_sign_of_a": "8 of 8", "same_strongest_shell": true, "mean_change_in_the_largest_principal_value_percent": 1}, "r²SCAN": {"overlap_of_the_atoms'_spins": 0.92, "shells_with_the_same_sign_of_a": "8 of 8", "same_strongest_shell": true, "mean_change_in_the_largest_principal_value_percent": 15}, "PBEsol": {"overlap_of_the_atoms'_spins": 0.84, "shells_with_the_same_sign_of_a": "8 of 8", "same_strongest_shell": true, "mean_change_in_the_largest_principal_value_percent": 20}}, "host_crystal": {"space_group": "I4_1/amd", "primitive_cell_Å": ["3.3114 3.3114 2.9940", "-3.3114 -3.3114 2.9940", "3.3114 -3.3114 -2.9940"], "supercell_matrix": [[-3, -2, -2], [2, 0, -1], [0, -1, 2]], "nearest_image_Å": 13.8}, "run_times": ["a rough start in PBEsol or PBEsol+U, an HSE06 relaxation, and the couplings in HSE06 and then in the three other methods, in VASP (180 atoms): 19,850 s on 16 vCPUs (AMD EPYC)."]}